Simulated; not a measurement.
{"property": "core-level binding energies and their shifts (XPS)", "surface": "chlorinated rutile TiO₂(110), with 2.6 terminal Cl and 2.6 bridging Cl per nm²", "species": "The face's own top atoms, with nothing added.", "structure_from": "r²SCAN+rVV10 in our DFT code relaxed it.", "series": ["Core levels of rutile TiO₂(110), changing how the surface is ended"], "slab": "The slab was cut from the bulk crystal, with 3 trilayers, of which the lowest is held. Some of the top layer's O were each exchanged for two Cl, at places that were sought with the learned potential PET-MAD and ranked in r²SCAN+rVV10. Its back has split water, which stands in for the crystal below. Here its cell has 75 O, 12 H, 36 Ti and 6 Cl in all, on 1.15 nm². Binding on this face swings with the number of layers. On the bare slab, split water is bound about 0.1 eV (8%) more strongly than the mean for six and seven layers, and NH₃ within 2% of it. The slab's lowest empty level lies in its lower half, about 0.2 eV inside the upper half's gap. Its Cl are crowded, as close as about 3 Å, so taking one off also releases strain.", "definition": "A binding energy is the energy that takes one electron out of that atom's core shell, with the other electrons relaxed and the nuclei held, as in the main line of an X-ray photoelectron spectrum (XPS). It counts from the clean face's vacuum level, with the substrate's own lines held where they are on the clean face, as spectra are aligned in practice. A measured spectrum counts from the sample's Fermi level, and so lies several eV lower, so it's the distances between the lines here, the substrate's included, that compare with one. A shift is this line less the other, so that a positive one is a higher binding energy. Its initial-state part is the change in the depth of the shell's Kohn–Sham level without a hole, and its final-state part is the rest, which is negative where the hole is better screened. Satellites, multiplets and vibrations are left out.", "method": "Plane-wave PAW DFT in VASP 6.6.1, in r²SCAN, HSE06 and PBEsol, all on that one structure, with a cutoff of 450 eV, real-space projectors, Gaussian smearing of 0.05 eV, a shifted 2×2 mesh, and the Coulomb kernel cut off across the vacuum. The PAW files are O, H, Ti_sv and Cl_GW. Each energy is the difference of two self-consistent total energies, with and without the hole (ΔSCF). The hole is spherical and has no spin, and the rest of the core is frozen. The runs have no spin. The electron leaves the slab. Our own classical correction turns the thin slab, with a hole in every cell, into a thick solid with one hole. It treats the hole as a charge in a layered dielectric (after Komsa and Pasquarello, Phys. Rev. Lett. 110, 095505, 2013), whose permittivity is the slab's own answer to a field in r²SCAN. With a hole the bands' fillings are held, with few or no empty bands, so VASP's warnings of too few bands and of their order are expected. The energy is minimised until a step gains under 3 meV, or for at most 16 steps (twice, if those still gain over 30), in PBEsol from the ground state's orbitals, and then in each other functional from the last one's. That aims at the state which grows out of the ground state, though where the hole pulls an empty level down, electrons can drift into it. HSE06 took one point of that mesh, plus r²SCAN's change from there to the whole mesh. Charges are Bader's, from critic2, and count the hole's own. They're only a rough guide to a shift, since a hole makes its atom's basin swell, and the border between two atoms of one element moves easily. A bond here is a distance within about 0.4 Å of the sum of two covalent radii.", "scale": "The calculation gives only differences, so each functional is made to match one measured line of each element, which no shift depends on: Cl 2p3/2 at 207.39 eV in HCl gas (as given by Beach, 1985); Ti 2p3/2 at 453.8 eV from the Fermi level in titanium (as given by the X-Ray Data Booklet), with HSE06 made to match r²SCAN on TiCl4 gas instead; O 1s at 539.9 eV in H2O gas (as given by Ozaki et al., 2016). ", "known_errors": "Our lab check was on OH, water and small molecules on oxides, half of them on TiO₂. r²SCAN missed 14 measured shifts between two lines of one element in one sample by 0.30 eV on average, or 11% of their mean size (HSE06 by 0.31 eV and PBEsol by 0.29 eV), and by 1.1 at most, and had the right sign in 14 of the 14 of 0.2 eV or more. It missed 4 distances between lines of unlike elements by 0.34 eV on average, or 0.16% (HSE06 by 0.26 eV and PBEsol by 0.53 eV), and by 0.5 at most. That met our own marks. It had no case like this one, with such a species on this sort of substrate, so these values' errors may be larger. A transition metal's own line in a compound is less sure: r²SCAN missed 6 measured shifts of Ti, Cr, Fe and Co between gases by 0.45 eV on average, or 18% (HSE06 by 0.30 eV). The scale of Ti is set in a metallic crystal, and carries over to other materials less well. On such scales r²SCAN's binding energies of gases were off from measurements by -0.1 to +0.1 eV for Sn, -1.2 to -0.3 eV for Ti, -1.1 to -0.3 eV for Cr, +0.3 to +0.4 eV for Fe and +0.2 to +0.9 eV for Co (at most 0.3%), and no other element was tested. A distance between such a line and another element's has that error too, and shifts between like compounds should be surer. On the molecules by which we chose the PAW files, r²SCAN's shifts differed on average from those of all-electron PySCF, whose whole core relaxes, by 0.09 eV for Cl (3%; 7 molecules; 0.03 eV in the final-state part alone), 0.09 eV for Ti (3%; 3 molecules; 0.10 eV in the final-state part alone) and 0.03 eV for O (2%; 8 molecules; 0.05 eV in the final-state part alone). In tests on a few insulators and semiconductors, a line moved by 0.03 eV on average and 0.16 at most with the holes twice as far apart, at the same coverage (21 holes, in PBEsol); by 0.03 eV on average and 0.10 at most with a thicker slab (9 holes, in PBEsol); by 0.01 eV on average and 0.08 at most with a finer k-mesh (15 holes, in PBEsol); by 0.03 eV on average and 0.13 at most with a cutoff of 600 eV and exact projectors (9 holes, in r²SCAN). Between our thin slabs of one compound, the distance of the substrate's own lines from each other varies by up to about 0.4 eV (0.7 in SrTiO₃). A line also depends on its structure: bonds 0.02 Å shorter moved one molecule's Hf 4f by 0.22 eV.", "substrate": {"about": "Its own lines are of a hole on one atom near the clean slab's middle, which is only 6 Å under its outermost atoms, moved by their initial-state shifts to the mean of that element's atoms there.", "doubt": "The energy of the hole in Ti was slow to settle, so such a line, and the shifts from it, are less sure.", "binding_energy_eV": {"Ti 2p3/2": {"r²SCAN": 464.34, "HSE06": 464.74, "PBEsol": 463.78}, "O 1s": {"r²SCAN": 536.58, "HSE06": 536.67, "PBEsol": 536.53}}, "standard_deviation_of_those_atoms'_levels_in_r²SCAN_eV": {"Ti": 0.13, "O": 0.11}, "electronic_permittivity_in_the_slab's_middle_in_r²SCAN": 6.2}, "lines": [{"line": "Cl 2p3/2", "atom": "Cl1", "which_is": "Cl bonded to Ti", "atoms_like_it_with_itself": 3, "bond_lengths_ang": {"Ti": [2.21]}, "height_over_the_clean_face's_outermost_heavy_atom_ang": 0.0, "binding_energy_eV": {"r²SCAN": 204.16, "HSE06": 204.22, "PBEsol": 204.11}, "in_r²SCAN": {"bader_charge_without_and_with_the_hole_e": [-0.49, 0.11], "range_of_the_like_atoms'_initial-state_shifts_from_this_one_eV": [-0.05, 0.12], "correction_for_the_hole's_images_already_included_eV": 2.75}}, {"line": "Ti 2p3/2", "atom": "Ti2", "which_is": "Ti bonded to 5 O and Cl", "atoms_like_it_with_itself": 7, "bond_lengths_ang": {"O": [1.82, 1.92, 1.99, 1.99, 2.0], "Cl": [2.4]}, "height_over_the_clean_face's_outermost_heavy_atom_ang": -2.5, "binding_energy_eV": {"r²SCAN": 464.18, "HSE06": 464.49, "PBEsol": 463.65}, "shifts": [{"from": "the substrate's own line", "eV": {"r²SCAN": -0.16, "HSE06": -0.25, "PBEsol": -0.13}, "initial-state_part_in_r²SCAN_eV": -0.27, "final-state_part_in_r²SCAN_eV": 0.11}], "in_r²SCAN": {"bader_charge_without_and_with_the_hole_e": [2.28, 2.06], "range_of_the_like_atoms'_initial-state_shifts_from_this_one_eV": [-0.19, 0.2], "correction_for_the_hole's_images_already_included_eV": 2.57}}, {"line": "O 1s", "atom": "O3", "which_is": "O bonded to 2 Ti", "atoms_like_it_with_itself": 3, "bond_lengths_ang": {"Ti": [1.78, 1.82]}, "height_over_the_clean_face's_outermost_heavy_atom_ang": -1.2, "binding_energy_eV": {"r²SCAN": 536.3, "HSE06": 536.36, "PBEsol": 536.32}, "shifts": [{"from": "the substrate's own line", "eV": {"r²SCAN": -0.28, "HSE06": -0.32, "PBEsol": -0.21}, "initial-state_part_in_r²SCAN_eV": -0.27, "final-state_part_in_r²SCAN_eV": -0.01}], "in_r²SCAN": {"bader_charge_without_and_with_the_hole_e": [-0.98, -0.65], "range_of_the_like_atoms'_initial-state_shifts_from_this_one_eV": [-0.04, 0.09], "correction_for_the_hole's_images_already_included_eV": 2.59}}, {"line": "Cl 2p3/2", "atom": "Cl4", "which_is": "Cl bonded to 2 Ti", "atoms_like_it_with_itself": 3, "bond_lengths_ang": {"Ti": [2.4, 2.44]}, "height_over_the_clean_face's_outermost_heavy_atom_ang": -0.6, "binding_energy_eV": {"r²SCAN": 204.72, "HSE06": 204.84, "PBEsol": 204.64}, "in_r²SCAN": {"bader_charge_without_and_with_the_hole_e": [-0.59, 0.06], "correction_for_the_hole's_images_already_included_eV": 2.69}}, {"line": "Ti 2p3/2", "atom": "Ti5", "which_is": "Ti bonded to 4 O and 2 Cl", "atoms_like_it_with_itself": 1, "bond_lengths_ang": {"O": [1.83, 1.84, 1.96, 2.01], "Cl": [2.47, 2.5]}, "height_over_the_clean_face's_outermost_heavy_atom_ang": -2.6, "doubt": "Its energy was slow to settle, probably as electrons drifted into a level that the hole pulls down. So every functional's value may include some or all of that transfer, and a measured line may be split, or lie higher. ", "binding_energy_eV": {"r²SCAN": 464.21, "HSE06": 464.51, "PBEsol": 463.65}, "shifts": [{"from": "the substrate's own line", "eV": {"r²SCAN": -0.13, "HSE06": -0.22, "PBEsol": -0.13}, "initial-state_part_in_r²SCAN_eV": -0.18, "final-state_part_in_r²SCAN_eV": 0.05}], "in_r²SCAN": {"bader_charge_without_and_with_the_hole_e": [2.25, 2.02], "correction_for_the_hole's_images_already_included_eV": 2.55}}, {"line": "Ti 2p3/2", "atom": "Ti6", "which_is": "Ti bonded to 6 O", "atoms_like_it_with_itself": 1, "bond_lengths_ang": {"O": [1.8, 1.82, 2.01, 2.02, 2.06, 2.08]}, "height_over_the_clean_face's_outermost_heavy_atom_ang": -2.3, "binding_energy_eV": {"r²SCAN": 463.89, "HSE06": 464.14, "PBEsol": 463.4}, "shifts": [{"from": "the substrate's own line", "eV": {"r²SCAN": -0.45, "HSE06": -0.6, "PBEsol": -0.38}, "initial-state_part_in_r²SCAN_eV": -0.71, "final-state_part_in_r²SCAN_eV": 0.26}], "in_r²SCAN": {"bader_charge_without_and_with_the_hole_e": [2.28, 2.08], "correction_for_the_hole's_images_already_included_eV": 2.57}}, {"line": "O 1s", "atom": "O7", "which_is": "O bonded to 3 Ti", "atoms_like_it_with_itself": 12, "bond_lengths_ang": {"Ti": [1.95, 1.95, 1.99]}, "height_over_the_clean_face's_outermost_heavy_atom_ang": -2.4, "binding_energy_eV": {"r²SCAN": 536.58, "HSE06": 536.67, "PBEsol": 536.56}, "shifts": [{"from": "the substrate's own line", "eV": {"r²SCAN": 0.01, "HSE06": 0.0, "PBEsol": 0.03}, "initial-state_part_in_r²SCAN_eV": -0.11, "final-state_part_in_r²SCAN_eV": 0.12}], "in_r²SCAN": {"bader_charge_without_and_with_the_hole_e": [-1.18, -0.77], "range_of_the_like_atoms'_initial-state_shifts_from_this_one_eV": [-0.04, 0.03], "correction_for_the_hole's_images_already_included_eV": 2.57}}, {"line": "Ti 2p3/2", "atom": "Ti8", "which_is": "Ti bonded to 5 O", "atoms_like_it_with_itself": 3, "bond_lengths_ang": {"O": [1.77, 1.92, 1.93, 1.95, 1.95]}, "height_over_the_clean_face's_outermost_heavy_atom_ang": -2.7, "binding_energy_eV": {"r²SCAN": 464.13, "HSE06": 464.44, "PBEsol": 463.6}, "shifts": [{"from": "the substrate's own line", "eV": {"r²SCAN": -0.21, "HSE06": -0.3, "PBEsol": -0.18}, "initial-state_part_in_r²SCAN_eV": -0.35, "final-state_part_in_r²SCAN_eV": 0.14}], "in_r²SCAN": {"bader_charge_without_and_with_the_hole_e": [2.29, 2.08], "range_of_the_like_atoms'_initial-state_shifts_from_this_one_eV": [-0.03, 0.07], "correction_for_the_hole's_images_already_included_eV": 2.54}}], "agreement_of_the_functionals": {"shifts_whose_sign_they_agree_on": 5, "shifts_whose_sign_they_disagree_on": 0, "other_shifts_within_0.1_eV_of_zero_in_one_or_more": 1, "their_mean_span": "0.11 eV, or 56% of the shifts' mean size"}, "structure": {"about": "In Å, with z along the outward normal. The atoms with lines are numbered, and the slab's nearest atoms follow.", "cell_ang": [[10.972, 0.0, 0.0], [3.312, 10.46, 0.0], [0.0, 0.0, 22.0]], "atoms": ["Cl1 0.00 0.00 0.00", "Ti2 0.92 -3.33 -2.43", "O3 5.91 -7.70 -1.21", "Cl4 -0.32 -4.24 -0.58", "Ti5 2.33 -10.30 -2.55", "Ti6 7.11 -6.83 -2.28", "O7 3.52 -6.98 -2.40", "Ti8 1.60 -6.83 -2.70", "O 1.61 -6.85 -4.47", "Ti 4.83 -8.48 -2.39", "O 8.29 -5.98 -1.22", "O 2.02 -2.50 -1.25", "O 3.50 -9.48 -3.68", "O 1.16 -11.19 -3.67", "O 2.05 -2.50 -3.74", "O -0.30 -6.67 -2.44", "O 2.02 -4.98 -2.40", "Ti 3.98 -5.10 -2.17", "O 1.19 -8.72 -2.39", "O -0.35 -1.79 -2.43", "O -0.34 -4.22 -3.70", "O 8.26 -8.46 -2.38", "O 3.49 -11.93 -2.36", "O 5.92 -5.19 -2.36", "O 8.26 -5.95 -3.75", "O 5.90 -7.70 -3.74", "Ti 0.12 0.12 -2.20", "Ti 9.35 -5.16 -2.42", "Cl 3.55 -9.42 -0.60", "Cl 1.12 -11.29 -0.59", "Ti 3.12 -1.66 -2.36", "O -1.81 0.26 -2.43"]}, "run_times": ["the ground state of a slab in VASP, in PBEsol and then r²SCAN, with its answer to a field (129 atoms): 1,441 s on 16 vCPUs (AMD EPYC).", "the ground state of a slab in VASP, in PBEsol and then r²SCAN and then HSE06 (129 atoms): 5,746 s on 16 vCPUs (AMD EPYC).", "a core hole of a slab in VASP, in PBEsol and then r²SCAN, 10 runs (129 atoms): 493 to 894 s each on 16 vCPUs (AMD EPYC, Intel Xeon).", "a core hole of a slab in VASP, in PBEsol and then r²SCAN and then HSE06, 10 runs (129 atoms): 2,550 to 5,940 s each on 16 vCPUs (AMD EPYC, Intel Xeon)."]}